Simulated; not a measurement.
{"title": "Selective deposition: MoO₂Cl₂ [dichlorodioxomolybdenum] on a layer of the inhibitor SiMe₂(nOct)(NMe₂) [(dimethylamino)dimethyl(octyl)silane] on amorphous Al₂O₃ with 7.2 OH per nm²", "layer": {"each_molecule_binds_by": "SiMe₂(nOct)(NMe₂) + H* → SiC₁₀H₂₃* + C₂H₇N", "molecules_in_the_full_cell": 3, "molecules_per_nm2": 2.7, "note": "The layer is taken as given here, whether or not it would form and last at a process's temperature."}, "notation": "A star marks what is bound to the surface, and an inhibitor's group is written as its formula in square brackets.", "series": [{"series": "Selective deposition: MoO₂Cl₂ [dichlorodioxomolybdenum] on a layer of SiMe₂(nOct)(NMe₂) [(dimethylamino)dimethyl(octyl)silane] on each surface", "what_changes": "the surface"}, {"series": "Selective deposition: each precursor on a layer of SiMe₂(nOct)(NMe₂) [(dimethylamino)dimethyl(octyl)silane] on amorphous Al₂O₃ with 7.2 OH per nm²", "what_changes": "the precursor"}, {"series": "Selective deposition: MoO₂Cl₂ [dichlorodioxomolybdenum] on a layer of each inhibitor on amorphous Al₂O₃ with 7.2 OH per nm²", "what_changes": "the inhibitor"}], "method": {"slab": "The slab was cut from a glass that the learned potential PET-MAD-S 1.6 quenched from the melt, and that r²SCAN+rVV10 relaxed to zero stress. Its lower part is held, and carries three split water molecules. That potential placed the water, and annealed the slab, and r²SCAN+rVV10 then chose among several forms. Learned potentials proposed the layer's packing. For this record DFT relaxed all but the 52 held atoms of the slab's 210 (Al₃₆Si₃C₃₀H₈₀O₆₁), in a periodic cell of 10.36 by 10.70 Å at 90° (1.11 nm²) that is 35 Å high. Those atoms and that height are the full layer's.", "dft": "Plane-wave PAW DFT, with a cutoff of 540 eV (around which the plane waves fade out), the Γ point alone, Gaussian smearing of 0.01 eV and a dipole correction. Each gas is one molecule in a box, at the same cutoff. Structures were converged on r²SCAN+rVV10's own forces, to 0.05 eV/Å, or at worst 0.1, unless a doubt says otherwise, by our optimiser, in which a learned potential only chooses the next point. Each energy is then a single point with a search for lower electronic states, magnetic ones included. The values in HSE06-D3(BJ), optB88-vdW, rev-vdW-DF2 and ωB97M-V are such single points on r²SCAN+rVV10's structures, and not those methods' own minima or saddles.", "search": "The structures were proposed by the potential PET-MAD (PET-MAD-S 1.6, learned from r²SCAN without spin), with D3(BJ) added. For binding, the whole precursor was dropped on the layer from up to 30 starts, and the lowest were briefly annealed with the layer. A reaction's own start counts as bound too, unless the potential's way in to it has a hump that would hinder it. A lower start behind such a hump is noted, or listed as a reaction if it binds by over 1.8 eV. Each search's energies count from the lowest, in DFT, of a few forms of the layer alone, among them any lower one that it had itself made. These reactions were searched, unless a note says otherwise: up to three sorts with the face itself, at the roomiest places that the layer leaves, and the likeliest of a few sorts of attack on the inhibitor. For each, the precursor was lowered into the layer from up to 30 starts, held with its bonds half made, and annealed. The lowest structures were climbed to saddles, or scanned along those bonds. Where the top was low, the precursor was also drawn back out by stages, to look for a higher point on its way in. DFT then converged the best path's top and its products, but didn't follow the path between them. A saddle has a negative curvature in DFT along the reacting bonds, and may have soft unstable motions besides. Where none was reached, the top is a structure that springs held, without the springs' energy, which can lie above or below the true saddle. Where the way in has a top too, the values are for the one whose free energy at 500 K is estimated to be higher, and each rate takes whichever is higher by its own method and temperature. A second learned potential also annealed some of the best structures, and its structure is used where DFT found that clearly lower. Where that had lowered a saddle much, its products were also relaxed from there, and are given if they're clearly lower. A lower pose or path, or another reaction altogether, may exist.", "warnings": "The optimiser's points go through the program's interface for dynamics, which can warn of a trajectory's energy whenever the search jumps to an unrelated structure. A real change of electronic state at a given structure shows against its single point, and is then listed as a doubt.", "states": "All of these are r²SCAN+rVV10's, unless a key names another method. An atom's number is its place in the cell, and a bonded neighbour is any atom within about 1.3 times the sum of the covalent radii, which at a saddle can be a mere contact. Energies count from the surface before the step, with any arriving gas far away. A slab's gap and edges are those of the whole thin slab at its k-points, surface states and underside included, so they aren't the material's own. The dipole is the whole cell's, and is positive where its positive end is on top. The room above a site is the mean distance to the inhibitors' nearest heavy atom from points 1.5, 3 and 4.5 Å above it, each counted up to 6 Å. Positions are those of the precursor and the atoms that hold it, with the vacuum along +z.", "rates": "Rates are by transition-state theory, from each named method's energies on r²SCAN+rVV10's structures, with a value for each temperature. The spread is the range of the methods' logarithms. rev-vdW-DF2 and optB88-vdW are close kin, so their agreement shows little. Gases are ideal, with their translation, rigid rotation, symmetry number and spin. Calculated vibrations are r²SCAN+rVV10's harmonic ones, of the whole molecule and of the surface's light atoms that it engages. A small imaginary one counts as real, and any under 50 cm⁻¹ is raised to that. Estimated vibrations come from a rule of ours, which turns a gas's rigid motions into soft vibrations and is fitted to calculated ones, so their prefactors are only typical ones. On 919 calculated states, most of them outside that fit, it misses the free energy's thermal part by 12% on average (about 13-fold in a rate at 280 °C), and by far more with bulky ligands, so it's shifted to match a like calculated state where there is one. Every site is taken to cover 0.2 nm², to match the calculated one, to ignore its neighbours and to trap each molecule that strikes it while it's empty. Desorption follows from that by detailed balance. “At once” marks a constant over kT/h, about 10¹³ s⁻¹, where this theory fails and no spread is given. A reaction's rate is how fast an unreacted site is converted for good, if that were its only reaction. A product can fall back until its by-product leaves, or until a further step uses it up, which is assumed to take a second. Only the time that a site spends unreacted is counted, so a rate can exceed that step's. The rate includes the wait for a molecule, so it can't exceed the collisions, and methods that all reach that limit may still differ on the barrier. Tunnelling, other conformers and a weakly bound molecule's free gliding are left out, so the spread isn't the whole error. These are single steps on an ideal face, and not rates of growth. An unbonded top on the way in has a loose molecule's estimate, plus 0.14 eV at 500 K, which is the mean excess of six such tops' own vibrations on oxides."}, "known_errors": ["This method's transition states missed our check against measurements: r²SCAN+rVV10 put 18 of 19, mostly of small molecules on silicon and metals, lower against the gas than experiments do, and was off by 0.38 eV on average (76% of their mean size, or 3.7 decades in a rate at 250 °C), and rev-vdW-DF2 by 0.30 eV (59%). A second check judged r²SCAN+rVV10's mean errors by pass marks that we fixed beforehand. Its measurements are mostly of small molecules, and its desorptions mostly of weakly bound ones, near 200 K. The 55 free-energy barriers to desorption from metals were 22% off, mostly too high, which passes, but is no better than guessing one value for all (rev-vdW-DF2 was 30% off, mostly too low, and misses). Without Au and Ag r²SCAN+rVV10's error is 32%, which would miss. The 31 on bare oxides and graphite were 18% off, which passes (rev-vdW-DF2 was 29% off, and misses). The 20 prefactors of desorption were 1.5 decades off, mostly too high, which only just passes, but is no better than guessing one value for all. The 16 free-energy barriers to a first reaction on metals were 26% off, mostly too low, which misses (rev-vdW-DF2 was 26% off, mostly too low, and misses). The 14 free-energy barriers to a layer's decomposition on metals were 51% off, mostly too high, which misses, and is no better than guessing one value for all (rev-vdW-DF2 was 50% off, and misses). The worst was four times too high, in a perfect layer that left its fragments no free site, and 3 more layers gave no value. The 10 chances that a precursor reacts at a collision were 4.2 decades off, too high in 8, which misses, and is no better than guessing one value for all (rev-vdW-DF2 was 4.0 decades off, too high in 8, and misses). About half of those references are our estimates from the dose that saturates a face, whereas the calculation is for its best site. The 12 chances that H₂ or CH₄ reacts at a collision with a metal were 1.6 decades off, too high in 12, which passes (rev-vdW-DF2 was 1.0 decades off, too high in 10, and passes). The 43 full layers' densities were 27% off, which misses. On metals the outcome was right for 42 of 43 molecules that react on heating, and 18 of 27 that leave whole, which misses. Another 5 of its slowest cases hadn't ended. No rate was checked for a precursor of Mo, Ru or Hf, on a native oxide, or for any precursor on a layer.", "The layer is one packing in a small periodic cell, on an ideal slab, and a missing molecule repeats in every cell. A real layer has a range of gaps, and boundaries and dirt, and can spread aside to make room. A co-reactant can also change it, as by hydrolysing a silane's remaining ligands. So these numbers don't say whether a real film grows. No barrier in a layer has been checked against a measurement.", "Forty cases on layers were searched again, from another seed and with twice the effort. In r²SCAN+rVV10, 76 bound states moved by 0.06 eV on average (5% of the binding), and three were lower by 0.2 to 0.9 eV. 126 reactions' tops moved by 0.15 eV (13% of their mean distance from the gas's level): 12 were lower by 0.2 to 1.3 eV, and 14 higher by 0.2 to 1.0. So the fastest rate at 250 °C moved over a hundredfold on 17 of 75 faces. Both searches share their potentials and their rules for sites, and can miss the same path.", "Outside the rates, energies are electronic ones, extrapolated to no smearing, with no zero-point, thermal or entropy terms and no spin–orbit coupling. They hold for this slab and coverage, and the slab's size wasn't varied for this case.", "These are calculated steps on ideal slabs, and no forecast of whether or where a film grows, even where the methods agree. A rule that we built on such steps called 22 of 50 published cases of selective deposition rightly (44%), where always saying “no selectivity” gets 25.", "The Al₂O₃ slab isn't in its lowest form. The values here count from the slab as it was prepared, unless they say otherwise."], "doubts": ["This is one patch of 1.1 nm² of one glass, whose sites differ from each other and from other patches'."], "on_the_full_layer": {"doubts": ["Some of these results are doubtful; see the notes after them."], "the_layer_alone": {"room_above_the_roomiest_site_Å": 3.1, "gap_eV": {"r²SCAN+rVV10": 4.03, "HSE06-D3(BJ)": 4.87}, "band_edges_from_the_vacuum_eV": {"r²SCAN+rVV10": {"highest_filled": -6.16, "lowest_empty": -2.14}, "HSE06-D3(BJ)": {"highest_filled": -6.79, "lowest_empty": -1.92}}, "dipole_e_Å": -0.26}, "binding": {"value": {"quantity": "adsorption energy of the whole precursor, which is negative where it binds", "eV": {"r²SCAN+rVV10": -0.63, "HSE06-D3(BJ)": -0.76, "optB88-vdW": -0.82, "rev-vdW-DF2": -0.58, "ωB97M-V": -0.66}, "agreement": "The slab's 5 methods with dispersion agree on the sign, and span 0.24 eV, or 38% of r²SCAN+rVV10's value."}, "held_by": "no bond or hydrogen bond, going by distances", "shortest_distances_Å": {"its O to an inhibitor's H": 2.52}, "height_of_its_Mo_above_the_undisturbed_layer's_highest_heavy_atom_Å": -3.2, "bader_charge_of_the_bound_molecule_e": -0.03}, "reactions": [{"sort": "exchange of its Cl with the face's O–H", "equation": "O–H* + MoO₂Cl₂ → O–MoO₂Cl* + HCl", "outcome": "DFT converged a saddle. On the way in between the inhibitors, the potential found no hump that lay above both its own top of the reaction and a level 1.1 eV under the gas.", "doubts": ["Some of these results are doubtful; see the notes after them."], "values": [{"quantity": "energy of the saddle, from the layer and the gas apart", "eV": {"r²SCAN+rVV10": 0.71, "HSE06-D3(BJ)": 0.64, "optB88-vdW": 0.75, "rev-vdW-DF2": 0.95, "ωB97M-V": 0.63}, "agreement": "The slab's 5 methods with dispersion agree on the sign, and span 0.32 eV, or 45% of r²SCAN+rVV10's value."}, {"quantity": "barrier, from the bound precursor to the saddle", "eV": {"r²SCAN+rVV10": 1.34, "HSE06-D3(BJ)": 1.41, "optB88-vdW": 1.57, "rev-vdW-DF2": 1.53, "ωB97M-V": 1.29}, "agreement": "The slab's 5 methods with dispersion span 0.28 eV, or 21% of r²SCAN+rVV10's value."}, {"quantity": "reaction energy with its last product in the gas, from the layer and the gas apart", "eV": {"r²SCAN+rVV10": 0.1, "HSE06-D3(BJ)": -0.09, "optB88-vdW": 0.09, "rev-vdW-DF2": 0.25, "ωB97M-V": -0.05}, "agreement": "The slab's 5 methods with dispersion disagree on the sign, and span 0.34 eV, or 340% of r²SCAN+rVV10's value."}], "notes": ["HSE06-D3(BJ)'s values are less sure, since the program warned of the reaction's top and the surface without what leaves (dispersion reference change)."], "states": [{"state": "the reaction's top", "energy_eV": 0.71, "lengths_Å": {"H108–Cl214": 1.47, "Mo211–O85": 2.1, "O85–H108": 1.34, "Mo211–Cl214": 3.03}, "height_of_its_Mo_above_the_undisturbed_layer's_highest_heavy_atom_Å": -9.0, "bonded_neighbours_Å": {"O85": "Al73 1.93, Al83 2.19, Mo211 2.10", "H108": "Cl214 1.47", "Mo211": "O213 1.67, O212 1.71, O85 2.10, O107 2.14, Cl215 2.27", "Cl214": "H108 1.47"}, "bader_charges_e": {"O85": -1.42, "H108": 0.47, "Mo211": 2.59, "Cl214": -0.57}, "gap_eV": {"r²SCAN+rVV10": 2.17, "HSE06-D3(BJ)": 3.17}, "dipole_e_Å": -0.56}, {"state": "the surface without what leaves", "energy_eV": 0.1, "lengths_Å": {"Mo211–O85": 2.06}, "height_of_its_Mo_above_the_undisturbed_layer's_highest_heavy_atom_Å": -9.2, "other_changes_among_the_surface's_own_bonds": "O74–Al83 parted", "bonded_neighbours_Å": {"O85": "Al73 1.83, Al83 1.83, Mo211 2.06", "Mo211": "O212 1.69, O213 1.70, O85 2.06, O107 2.09, Cl215 2.29"}, "bader_charges_e": {"O85": -1.54, "Mo211": 2.62}, "gap_eV": {"r²SCAN+rVV10": 1.89, "HSE06-D3(BJ)": 2.87}, "dipole_e_Å": -0.28}], "positions_Å": {"the reaction's top": "Al73 2.87 8.30 15.05; Al83 5.35 10.98 13.99; O85 3.81 9.99 15.18; O107 3.29 8.30 16.95; H108 2.79 10.80 15.49; Mo211 4.33 10.16 17.20; O212 4.80 11.79 16.98; O213 5.79 9.37 17.43; Cl214 1.76 11.48 16.29; Cl215 3.40 10.46 19.26"}, "notes_on_the_results": {"doubts": ["Its saddle wasn't followed down to the reactants and the products.", "In the learned potential its products didn't keep the equation's bonds while they lay together on the surface, so only their energy apart is given."]}}, {"sort": "an attack across the Si–O bond that anchors the inhibitor", "equation": "O–[C₁₀H₂₃Si]* + MoO₂Cl₂ → O–MoOCl₂(O[C₁₀H₂₃Si])*", "outcome": "DFT converged a saddle. On the way in between the inhibitors, the potential found no hump that lay above both its own top of the reaction and a level 1.1 eV under the gas.", "doubts": ["Some of these results are doubtful; see the notes after them."], "values": [{"quantity": "energy of the saddle, from the layer and the gas apart", "eV": {"r²SCAN+rVV10": 0.65, "HSE06-D3(BJ)": 0.55, "optB88-vdW": 0.6, "rev-vdW-DF2": 0.85, "ωB97M-V": 0.63}, "agreement": "The slab's 5 methods with dispersion agree on the sign, and span 0.30 eV, or 46% of r²SCAN+rVV10's value."}, {"quantity": "barrier, from the bound precursor to the saddle", "eV": {"r²SCAN+rVV10": 1.28, "HSE06-D3(BJ)": 1.32, "optB88-vdW": 1.42, "rev-vdW-DF2": 1.43, "ωB97M-V": 1.28}, "agreement": "The slab's 5 methods with dispersion span 0.15 eV, or 12% of r²SCAN+rVV10's value."}, {"quantity": "reaction energy with all the products on the surface, from the layer and the gas apart", "eV": {"r²SCAN+rVV10": -0.94, "HSE06-D3(BJ)": -1.1, "optB88-vdW": -0.9, "rev-vdW-DF2": -0.61, "ωB97M-V": -1.01}, "agreement": "The slab's 5 methods with dispersion agree on the sign, and span 0.49 eV, or 52% of r²SCAN+rVV10's value."}], "states": [{"state": "the reaction's top", "energy_eV": 0.65, "lengths_Å": {"Si143–O212": 1.97, "Mo211–O105": 2.05, "Si143–O105": 1.94}, "height_of_its_Mo_above_the_undisturbed_layer's_highest_heavy_atom_Å": -8.1, "other_changes_among_the_surface's_own_bonds": "O79–H106 parted", "bonded_neighbours_Å": {"O105": "Al75 1.84, Si143 1.94, Mo211 2.05", "Si143": "C148 1.87, C144 1.90, C159 1.93, O105 1.94, O212 1.97", "Mo211": "O213 1.67, O212 1.76, O105 2.05, Cl215 2.28, Cl214 2.35", "O212": "Mo211 1.76, Si143 1.97"}, "bader_charges_e": {"O105": -1.48, "Si143": 2.98, "Mo211": 2.56, "O212": -1.04}, "gap_eV": {"r²SCAN+rVV10": 1.33, "HSE06-D3(BJ)": 2.15}, "dipole_e_Å": -0.45}, {"state": "the products on the surface", "energy_eV": -0.94, "lengths_Å": {"Si143–O212": 1.69, "Mo211–O105": 1.79, "Si143–O105": 3.43}, "height_of_its_Mo_above_the_undisturbed_layer's_highest_heavy_atom_Å": -8.1, "other_changes_among_the_surface's_own_bonds": "O79–H106 parted", "bonded_neighbours_Å": {"O105": "Mo211 1.79, Al75 1.81", "Si143": "O212 1.69, C148 1.85, C159 1.86, C144 1.86", "Mo211": "O213 1.67, O105 1.79, O212 1.86, Cl215 2.32, Cl214 2.48", "O212": "Si143 1.69, Mo211 1.86"}, "bader_charges_e": {"O105": -1.18, "Si143": 3.02, "Mo211": 2.64, "O212": -1.3}, "gap_eV": {"r²SCAN+rVV10": 1.77, "HSE06-D3(BJ)": 2.73}, "dipole_e_Å": -0.36}], "notes_on_the_results": {"doubts": ["Its saddle wasn't followed down to the reactants and the products."]}}], "rates": {"celsius": [250, 400, 550], "gas_pressure_Pa": 10, "log10_collisions_with_a_site_per_second": [4.2, 4.2, 4.1], "the_whole_molecule": {"vibrations": "estimated", "entropy_of_adsorption_J_per_mol_K_at_400_C_and_1_bar": -163, "desorption": {"log10_prefactor_per_second_at_400_C": 16.4, "arrhenius_activation_energy_eV_at_400_C": {"r²SCAN+rVV10": 0.48, "optB88-vdW": 0.67, "HSE06-D3(BJ)": 0.62, "ωB97M-V": 0.51}, "log10_rate_constant_per_second": {"r²SCAN+rVV10": [11.8, 12.8, "at once"], "rev-vdW-DF2": [12.2, "at once", "at once"], "optB88-vdW": [9.9, 11.4, 12.3], "HSE06-D3(BJ)": [10.4, 11.8, 12.6], "ωB97M-V": [11.5, 12.6, "at once"], "spread": [2.3, null, null]}}, "log10_share_of_sites_taken_if_it_did_not_react": {"r²SCAN+rVV10": [-7.5, -8.7, -9.3], "rev-vdW-DF2": [-8.0, -9.0, -9.7], "optB88-vdW": [-5.7, -7.2, -8.2], "HSE06-D3(BJ)": [-6.2, -7.6, -8.5], "ωB97M-V": [-7.3, -8.5, -9.2], "spread": [2.3, 1.8, 1.5]}}, "reactions": [{"equation": "O–H* + MoO₂Cl₂ → O–MoO₂Cl* + HCl", "vibrations": "calculated and estimated", "over_its_transition_state_from_the_bound_molecule": {"log10_prefactor_per_second_at_400_C": 10.7, "arrhenius_activation_energy_eV_at_400_C": {"r²SCAN+rVV10": 1.18, "rev-vdW-DF2": 1.38, "optB88-vdW": 1.41, "HSE06-D3(BJ)": 1.25, "ωB97M-V": 1.13}, "log10_rate_constant_per_second": {"r²SCAN+rVV10": [-0.6, 1.9, 3.5], "rev-vdW-DF2": [-2.5, 0.4, 2.3], "optB88-vdW": [-2.9, 0.2, 2.1], "HSE06-D3(BJ)": [-1.3, 1.4, 3.1], "ωB97M-V": [-0.2, 2.3, 3.8], "spread": [2.7, 2.1, 1.7]}}, "log10_chance_that_a_colliding_molecule_reacts_before_it_leaves": {"r²SCAN+rVV10": [-12.4, -10.9, -9.9], "rev-vdW-DF2": [-14.7, -12.8, -11.4], "optB88-vdW": [-12.8, -11.2, -10.2], "HSE06-D3(BJ)": [-11.8, -10.4, -9.5], "ωB97M-V": [-11.6, -10.3, -9.5], "spread": [3.1, 2.5, 1.9]}, "log10_rate_per_site_per_second_if_it_were_the_only_reaction": {"r²SCAN+rVV10": [-8.2, -6.8, -5.8], "rev-vdW-DF2": [-10.5, -8.6, -7.3], "optB88-vdW": [-8.6, -7.1, -6.1], "HSE06-D3(BJ)": [-7.5, -6.3, -5.4], "ωB97M-V": [-7.4, -6.2, -5.4], "spread": [3.1, 2.4, 1.9]}}, {"equation": "O–[C₁₀H₂₃Si]* + MoO₂Cl₂ → O–MoOCl₂(O[C₁₀H₂₃Si])*, where the inhibitor's group is in square brackets", "note": "By r²SCAN+rVV10 at 400 °C its product mostly falls back, so its rate rests on the assumed further step, and would be higher if that is quicker.", "vibrations": "calculated and estimated", "over_its_transition_state_from_the_bound_molecule": {"log10_prefactor_per_second_at_400_C": 10.8, "log10_rate_constant_per_second": {"r²SCAN+rVV10": [-1.5, 1.2, 3.0], "rev-vdW-DF2": [-3.0, 0.1, 2.0], "optB88-vdW": [-2.9, 0.1, 2.1], "HSE06-D3(BJ)": [-1.9, 0.9, 2.7], "ωB97M-V": [-1.6, 1.2, 2.9], "spread": [1.5, 1.1, 1.0]}}, "log10_rate_per_site_per_second_if_it_were_the_only_reaction": {"r²SCAN+rVV10": [-9.1, -8.4, -9.5], "rev-vdW-DF2": [-11.0, -10.8, -11.5], "optB88-vdW": [-8.6, -8.7, -9.8], "HSE06-D3(BJ)": [-8.1, -7.3, -8.6], "ωB97M-V": [-8.8, -7.9, -9.1], "spread": [2.9, 3.5, 2.9]}}]}, "notes_on_the_results": {"doubts": ["D3's coefficients for Mo switch near these structures, by a step of about 0.15 eV for each such atom, so HSE06-D3(BJ)'s values are less sure."]}}, "on_the_layer_with_one_molecule_missing": {"doubts": ["Some of these results are doubtful; see the notes after them."], "the_layer_alone": {"room_above_the_roomiest_site_Å": 3.9, "gap_eV": {"r²SCAN+rVV10": 4.18, "HSE06-D3(BJ)": 5.04}, "band_edges_from_the_vacuum_eV": {"r²SCAN+rVV10": {"highest_filled": -6.17, "lowest_empty": -1.99}, "HSE06-D3(BJ)": {"highest_filled": -6.82, "lowest_empty": -1.78}}, "dipole_e_Å": -0.17}, "binding": {"doubts": ["Some of these results are doubtful; see the notes after them."], "value": {"quantity": "adsorption energy of the whole precursor, which is negative where it binds", "eV": {"r²SCAN+rVV10": -0.52, "HSE06-D3(BJ)": -0.64, "optB88-vdW": -0.67, "rev-vdW-DF2": -0.45, "ωB97M-V": -0.54}, "agreement": "The slab's 5 methods with dispersion agree on the sign, and span 0.22 eV, or 42% of r²SCAN+rVV10's value."}, "held_by": "no bond or hydrogen bond, going by distances", "shortest_distances_Å": {"its Mo to an inhibitor's H": 3.02}, "height_of_its_Mo_above_the_undisturbed_layer's_highest_heavy_atom_Å": -0.9, "bader_charge_of_the_bound_molecule_e": -0.02, "notes_on_the_results": {"doubts": ["The whole precursor also has a lower state between the inhibitors. In r²SCAN+rVV10 it lies at -1.35 eV from the gas, and a held structure on that way in at -0.39. The rates don't wait in it, and so may be too high where it's cool."]}}, "reactions": [{"sort": "exchange of its Cl with the face's O–H", "equation": "O–H* + MoO₂Cl₂ → O–MoO₂Cl* + HCl"}, {"sort": "an attack across the Si–O bond that anchors the inhibitor", "equation": "O–[C₁₀H₂₃Si]* + MoO₂Cl₂ → O–MoOCl₂(O[C₁₀H₂₃Si])*", "outcome": "DFT converged a saddle, which in the learned potential leads from the whole precursor to the products. On the way in between the inhibitors, the potential found no hump that lay above both its own top of the reaction and a level 1.1 eV under the gas.", "values": [{"quantity": "energy of the saddle, from the layer and the gas apart", "eV": {"r²SCAN+rVV10": 0.35, "HSE06-D3(BJ)": 0.35, "optB88-vdW": 0.37, "rev-vdW-DF2": 0.52, "ωB97M-V": 0.45}, "agreement": "The slab's 5 methods with dispersion agree on the sign, and span 0.17 eV, or 49% of r²SCAN+rVV10's value."}, {"quantity": "barrier, from the bound precursor to the saddle", "eV": {"r²SCAN+rVV10": 0.87, "HSE06-D3(BJ)": 0.99, "optB88-vdW": 1.04, "rev-vdW-DF2": 0.97, "ωB97M-V": 1.0}, "agreement": "The slab's 5 methods with dispersion span 0.17 eV, or 20% of r²SCAN+rVV10's value."}, {"quantity": "reaction energy with all the products on the surface, from the layer and the gas apart", "eV": {"r²SCAN+rVV10": -0.95, "HSE06-D3(BJ)": -1.03, "optB88-vdW": -0.91, "rev-vdW-DF2": -0.74, "ωB97M-V": -0.86}, "agreement": "The slab's 5 methods with dispersion agree on the sign, and span 0.29 eV, or 31% of r²SCAN+rVV10's value."}], "states": [{"state": "the reaction's top", "energy_eV": 0.35, "lengths_Å": {"Si110–O179": 2.02, "Mo178–O106": 2.07, "Si110–O106": 1.86}, "height_of_its_Mo_above_the_undisturbed_layer's_highest_heavy_atom_Å": -3.7, "bonded_neighbours_Å": {"O106": "Al75 1.80, Si110 1.86, Mo178 2.07", "Si110": "O106 1.86, O179 2.02, C111 1.87, C115 1.90, C126 1.92", "Mo178": "O180 1.68, O179 1.75, O106 2.07, Cl182 2.29, Cl181 2.35", "O179": "Mo178 1.75, Si110 2.02"}, "bader_charges_e": {"O106": -1.51, "Si110": 3.0, "Mo178": 2.56, "O179": -1.01}, "gap_eV": {"r²SCAN+rVV10": 1.24, "HSE06-D3(BJ)": 2.02}, "dipole_e_Å": -0.56}, {"state": "the products on the surface", "energy_eV": -0.95, "lengths_Å": {"Si110–O179": 1.69, "Mo178–O106": 1.81, "Si110–O106": 3.36}, "height_of_its_Mo_above_the_undisturbed_layer's_highest_heavy_atom_Å": -3.8, "bonded_neighbours_Å": {"O106": "Al75 1.79, Mo178 1.81", "Si110": "O179 1.69, C111 1.86, C126 1.86, C115 1.87", "Mo178": "O180 1.68, O106 1.81, O179 1.83, Cl182 2.32, Cl181 2.44", "O179": "Si110 1.69, Mo178 1.83"}, "bader_charges_e": {"O106": -1.21, "Si110": 3.01, "Mo178": 2.66, "O179": -1.28}, "gap_eV": {"r²SCAN+rVV10": 1.79, "HSE06-D3(BJ)": 2.74}, "dipole_e_Å": -0.63}]}], "rates": {"celsius": [250, 400, 550], "gas_pressure_Pa": 10, "log10_collisions_with_a_site_per_second": [4.2, 4.2, 4.1], "the_whole_molecule": {"vibrations": "estimated", "entropy_of_adsorption_J_per_mol_K_at_400_C_and_1_bar": -163, "desorption": {"log10_rate_constant_per_second": {"r²SCAN+rVV10": [12.8, "at once", "at once"], "rev-vdW-DF2": ["at once", "at once", "at once"], "optB88-vdW": [11.4, 12.5, 13.2], "HSE06-D3(BJ)": [11.6, 12.7, "at once"], "ωB97M-V": [12.6, "at once", "at once"]}}, "log10_share_of_sites_taken_if_it_did_not_react": {"r²SCAN+rVV10": [-8.6, -9.5, -10.0], "rev-vdW-DF2": [-9.2, -10.0, -10.4], "optB88-vdW": [-7.1, -8.4, -9.1], "HSE06-D3(BJ)": [-7.4, -8.6, -9.3], "ωB97M-V": [-8.3, -9.3, -9.9], "spread": [2.1, 1.6, 1.3]}}, "reactions": [{"equation": "O–H* + MoO₂Cl₂ → O–MoO₂Cl* + HCl"}, {"equation": "O–[C₁₀H₂₃Si]* + MoO₂Cl₂ → O–MoOCl₂(O[C₁₀H₂₃Si])*, where the inhibitor's group is in square brackets", "note": "By r²SCAN+rVV10 at 400 °C its product mostly falls back, so its rate rests on the assumed further step, and would be higher if that is quicker.", "vibrations": "estimated", "over_its_transition_state_from_the_bound_molecule": {"log10_prefactor_per_second_at_400_C": 10.2, "log10_rate_constant_per_second": {"r²SCAN+rVV10": [2.1, 3.9, 5.1], "rev-vdW-DF2": [1.2, 3.2, 4.5], "optB88-vdW": [0.5, 2.7, 4.0], "HSE06-D3(BJ)": [0.9, 3.0, 4.3], "ωB97M-V": [0.9, 3.0, 4.3], "spread": [1.6, 1.2, 1.1]}}, "log10_rate_per_site_per_second_if_it_were_the_only_reaction": {"r²SCAN+rVV10": [-6.8, -8.6, -9.8], "rev-vdW-DF2": [-8.8, -10.2, -11.1], "optB88-vdW": [-7.2, -8.9, -10.1], "HSE06-D3(BJ)": [-6.6, -8.0, -9.4], "ωB97M-V": [-7.8, -9.3, -10.4], "spread": [2.2, 2.2, 1.7]}}]}, "notes_on_the_results": {"doubts": ["D3's coefficients for Mo switch near these structures, by a step of about 0.11 eV for each such atom, so HSE06-D3(BJ)'s values are less sure."]}}, "run_times": ["annealing of the layer with the learned potential PET-MAD and D3(BJ), 2 runs (177 to 210 atoms): 802 to 1,045 s each on 16 vCPUs (AMD EPYC, Intel Xeon).", "search for the precursor's poses on the layer with the learned potential PET-MAD and D3(BJ), 2 runs (182 to 215 atoms): 697 to 1,486 s each on 16 vCPUs (AMD EPYC, Intel Xeon).", "search for the precursor's reaction in the layer with the learned potential PET-MAD and D3(BJ), 4 runs (182 to 215 atoms): 3,558 to 8,017 s each on 16 vCPUs (AMD EPYC).", "r²SCAN+rVV10 relaxation of a molecule in the DFT code, with the learned potential PET-MAD choosing the steps, 2 runs (2 to 5 atoms): 15 to 22 s each on 8 vCPUs (AMD EPYC).", "r²SCAN+rVV10 single point of a molecule in the DFT code, with a search for lower electronic states, 2 runs (2 to 5 atoms): 16 to 33 s each on 8 vCPUs (AMD EPYC).", "r²SCAN+rVV10 relaxation, with the learned potential PET-MAD choosing the steps, 22 runs (177 to 215 atoms): 45 to 503 s each on 16 vCPUs (AMD EPYC, Intel Xeon).", "anneals by molecular dynamics, and relaxations with a learned potential, and not DFT, 8 runs (182 to 215 atoms): 136 to 261 s each on one shared H100.", "r²SCAN+rVV10 single point, with a search for lower electronic states, 16 runs (177 to 215 atoms): 45 to 482 s each on 16 vCPUs (AMD EPYC, Intel Xeon).", "r²SCAN+rVV10 search for a saddle in the DFT code, with the learned potential PET-MAD choosing the steps, 8 runs (182 to 215 atoms): 123 to 1,649 s each on 16 vCPUs (AMD EPYC, Intel Xeon).", "rev-vdW-DF2 single point, with a search for lower electronic states, 4 runs (177 to 210 atoms): 65 to 135 s each on 16 vCPUs (AMD EPYC, Intel Xeon).", "optB88-vdW single point, with a search for lower electronic states, 4 runs (177 to 210 atoms): 65 to 135 s each on 16 vCPUs (AMD EPYC, Intel Xeon).", "HSE06-D3(BJ) single point, with a search for lower electronic states, 4 runs (177 to 210 atoms): 201 to 471 s each on 16 vCPUs (AMD EPYC, Intel Xeon).", "ωB97M-V single point, with a search for lower electronic states, 4 runs (177 to 210 atoms): 870 to 2,519 s each on 16 vCPUs (Intel Xeon).", "rev-vdW-DF2 single point of a molecule in the DFT code, with a search for lower electronic states, 2 runs (2 to 5 atoms): 15 to 16 s each on 8 vCPUs (AMD EPYC).", "optB88-vdW single point of a molecule in the DFT code, with a search for lower electronic states, 2 runs (2 to 5 atoms): 11 to 15 s each on 8 vCPUs (AMD EPYC).", "HSE06-D3(BJ) single point of a molecule in the DFT code, with a search for lower electronic states, 2 runs (2 to 5 atoms): 14 to 23 s each on 8 vCPUs (AMD EPYC).", "ωB97M-V single point of a molecule in the DFT code, with a search for lower electronic states, 2 runs (2 to 5 atoms): 35 to 38 s each on 8 vCPUs (AMD EPYC).", "rev-vdW-DF2 single points on 5 structures in the DFT code, with a search for lower electronic states (215 atoms): 843 s on 16 vCPUs (Intel Xeon).", "optB88-vdW single points on 5 structures in the DFT code, with a search for lower electronic states (215 atoms): 485 s on 16 vCPUs (Intel Xeon).", "HSE06-D3(BJ) single points on 5 structures in the DFT code, with a search for lower electronic states (215 atoms): 1,738 s on 16 vCPUs (Intel Xeon).", "ωB97M-V single points on 5 structures in the DFT code, with a search for lower electronic states (215 atoms): 7,851 s on 16 vCPUs (Intel Xeon).", "r²SCAN+rVV10 force constants by finite differences in the DFT code, 6 runs (177 to 215 atoms): 822 to 1,388 s each on 16 vCPUs (AMD EPYC, Intel Xeon).", "r²SCAN+rVV10 force constants by finite differences in the DFT code (5 atoms): 143 s on 8 vCPUs (AMD EPYC).", "r²SCAN+rVV10 held relaxation, with the learned potential PET-MAD choosing the steps (182 atoms): 253 s on 16 vCPUs (Intel Xeon).", "rev-vdW-DF2 single points on 8 structures in the DFT code, with a search for lower electronic states (182 atoms): 465 s on 16 vCPUs (AMD EPYC).", "optB88-vdW single points on 8 structures in the DFT code, with a search for lower electronic states (182 atoms): 428 s on 16 vCPUs (AMD EPYC).", "HSE06-D3(BJ) single points on 8 structures in the DFT code, with a search for lower electronic states (182 atoms): 3,836 s on 16 vCPUs (Intel Xeon).", "ωB97M-V single points on 8 structures in the DFT code, with a search for lower electronic states (182 atoms): 18,394 s on 16 vCPUs (Intel Xeon)."]}